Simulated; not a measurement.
{"formula": "Rb3Li2GaMo4O16", "space_group": "I-42d", "property": "refractive index and optical absorption", "method": {"name": "r²SCAN by independent particles, moved to HSE06's gap, without excitons, local fields, phonons or spin–orbit coupling", "program": "dft", "known_error": "In our tests on 54 crystals with direct gaps over 1.2 eV, it missed the refractive index measured below the gap by 3% on average, while Abbe numbers were about a quarter too high, and absorption near the edge was often only half the measured."}, "notes": ["The onsets share the error of HSE06's gap. In our tests on 35 oxides of early transition metals to which it gave over 4 eV, HSE06's gap was always wider than the measured one, mostly an edge of absorption, by 1.0 eV on average.", "The remaining notes are on the crystal's structure and ground state.", "In a wide-gap oxide of Ti, V, Nb, Ta, Mo or W, the gap in r²SCAN is typically 0 to 15% below the measured edge of absorption, by our tests."], "values": {"refractive_index_at_long_wavelengths": 1.83, "electronic_permittivity": 3.36, "refractive_index_at_589_nm": 1.87, "refractive_index_at_589_nm_by_polarisation": {"across c": 1.89, "along c": 1.82}, "birefringence_at_long_wavelengths": 0.062, "birefringence_at_589_nm": 0.068, "abbe_number": 34, "onset_of_direct_absorption_at_1_per_μm_eV": 5.7, "onset_above_band_gap_eV": 0.06, "onset_of_direct_absorption_at_10_per_μm_eV": 5.93, "direct_absorption_at_589_nm_per_μm": 0, "efficiency_of_an_ideal_solar_cell_0.5_μm_thick_by_direct_absorption_percent": 0.0}, "structure": {"cell": {"a": 11.818, "c": 11.908}, "sites": [["Rb", "4a", 0, 0, 0], ["Rb", "8d", 0.3634, 0.25, 0.125], ["Li", "8d", 0.8756, 0.25, 0.125], ["Ga", "4b", 0, 0, 0.5], ["Mo", "16e", 0.1048, 0.1427, 0.2699], ["O", "16e", 0.0297, 0.6472, 0.0417], ["O", "16e", 0.0619, 0.6918, 0.4354], ["O", "16e", 0.0754, 0.6005, 0.6608], ["O", "16e", 0.1644, 0.2217, 0.9733]], "relaxed_in": "r²SCAN", "starting_structure": "a measured one from the Crystallography Open Database"}, "ground_state": {"method": "r²SCAN", "program": "dft", "energy_above_hull_meV_per_atom": 9, "magnetic_order": "none"}, "notes_on_the_results": {"notes": ["Every transition is moved up by 1.10 eV, which makes the least direct gap 5.65 eV, as in HSE06. That is also its band gap, to within 0.02 eV.", "The transition across r²SCAN's least direct gap, at Γ, is weak: its Kane energy 2|p|²/m is 0.10 eV, as a mean over polarisations (0.00 across c and 0.30 along c). That is summed over the 2 transitions within about 0.03 eV of the lowest. The first transition at that point whose mean Kane energy is 1 eV or more lies 0.39 eV higher.", "The polarisations' onsets lie close together: their spread, from where one reaches 1 per μm to where all do, is 0.03 eV.", "Up to 13 eV, the mean ε₂, smoothed by 0.1 eV, has peaks of 5.2 at 6.2 eV, 4.7 at 9.3 eV and 3.5 at 11.0 eV."]}, "run_times": {"this_property": ["HSE06 single point with band energies (52 atoms, 2×2×2 k-mesh, bands at 1 k-point): 32 s on 32 vCPUs (AMD EPYC).", "r²SCAN single point with independent-particle optics (52 atoms, 3×3×3 k-mesh, 408 bands, k·p interpolation between the k-points): 92 s on 16 vCPUs (AMD EPYC).", "r²SCAN single point with independent-particle optics (52 atoms, 3×3×3 k-mesh, 1 k-point for the optics, 144 empty bands): 53 s on 16 vCPUs (AMD EPYC).", "Together these used 56 vCPU-minutes."]}}